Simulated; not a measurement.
{"formula": "MnCu4Zn", "space_group": "P4/mmm", "property": "magnetocrystalline anisotropy and orbital moments", "method": {"name": "r²SCAN with spin–orbit coupling, in the projected form, by second variation, summed by tetrahedra", "program": "dft", "known_error": "On 20 ferromagnetic metals in our tests, given their measured structures and orders, it had the measured easy direction for 16 and the anisotropy constant within a factor of two for 10, but another order can reverse its sign. r²SCAN has no unique form for spins that can tilt. On 60 random magnets with small cells, in the DFT code but with smearing, older PAW data and coarser k-meshes, the spin–orbit part in its multicollinear form, which we trust less, differed from the projected form's by a median of 21%, and had the other sign for 6. In the projected form, second variation came within 10% of self-consistent runs for 56 of the 58 of those that had both."}, "notes": ["These values belong to the calculated collinear order, which may well not be the real one, and another order would have others.", "The anisotropy is for 0 K, and includes the dipolar energy. We haven't tested the orbital moments against measurements.", "An element's sites are numbered as they come in the structure.", "The remaining notes are on the crystal's structure and ground state.", "r²SCAN can give a metal moments that are too large, or that the real one lacks, and can choose the wrong order."], "structure": {"cell": {"a": 3.017, "c": 8.155}, "sites": [["Mn", "1a", 0, 0, 0], ["Cu", "2g", 0, 0, 0.3333], ["Cu", "2h", 0.5, 0.5, 0.1724], ["Zn", "1d", 0.5, 0.5, 0.5]], "relaxed_in": "r²SCAN", "starting_structure": "a calculated one from the Alexandria database"}, "values": {"anisotropy_constant_MJ_per_m3": -0.43, "anisotropy_energy_meV_per_magnetic_atom": -0.2, "easy_plane_at_right_angles_to": "c", "direction_is_clear_of_the_k_point_error": true, "orbital_moments_μB": {"spins along c": {"Mn": 0.013, "Cu2": 0.007}, "spins along a": {"Mn": 0.009, "Cu2": 0.008}}}, "ground_state": {"method": "r²SCAN", "program": "dft", "energy_above_hull_meV_per_atom": 38, "magnetic_order": "antiferromagnetic"}, "notes_on_the_results": {"notes": ["In the calculated order, spins are parallel out to 6.75 Å, and opposed in all of the Mn–Mn pairs at 8.16 Å and in none at 8.53 Å. The real crystal's pattern can be another.", "Spin–orbit coupling is added to the collinear state by second variation. In r²SCAN the spin moments within atomic spheres are Mn ±3.84, Cu2 ±0.09 μB.", "The spins lie in the plane at right angles to c. Along c they cost 0.197 meV per magnetic atom more, so K = −0.43 MJ/m³, to within about 0.01 from the k-points and how they are summed.", "In meV per magnetic atom, the energy along a less that along c is made of +0.014 from spin–orbit coupling in second variation with smearing, −0.002 from removing the smearing and −0.209 from the dipolar fields between the atoms (without a sample's shape). Half the change in each element's spin–orbit energy is Mn +0.000, Cu +0.015, Zn −0.001. That splits what two elements cause together equally between them, and would add up to the first part if second order were exact.", "Orbital moments are means over a site's atoms, projected on orthogonalised (Löwdin) atomic orbitals, in second variation, and positive where parallel to the atom's spin.", "The dipolar part is summed over the spin density of the run without spin–orbit coupling. It leaves out each atom's field on itself, taking an atom to be all the points that lie nearest to it.", "In its projected form, r²SCAN sees the spin density only along the direction that is being tested, so a tilt of the spins away from that direction has no exchange field.", "The finest k-mesh has 2,304 points. The directions' energies are summed on it by tetrahedra, which have no smearing but converge more slowly with the k-mesh. The density, the spin and orbital moments and the elements' shares have a Gaussian smearing of 0.1 eV. The PAW data and the cutoff, of 528 eV, are the defaults of the DFT code."]}, "run_times": {"this_property": ["r²SCAN single point (12 atoms, 288 k-points, spin-polarised): 22 s on 4 vCPUs (Intel Xeon).", "NumPy and SciPy, dipolar sum over the spin density: 5 s on 4 vCPUs (Intel Xeon).", "r²SCAN single point with force-theorem magnetic anisotropy, continued from the converged state (12 atoms, 288 k-points, 2,304-point k-mesh for the non-self-consistent bands, spin-polarised): 3.2 min on 4 vCPUs (Intel Xeon).", "Together these used 14 vCPU-minutes."]}}